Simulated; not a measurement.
{"formula": "Tl2Sn3Cl8", "space_group": "C2/m", "property": "orbital make-up of the electronic states", "method": {"name": "r²SCAN+rVV10, with Löwdin's projections of the states", "program": "our DFT code", "known_error": "In our tests on 61 crystals, our DFT code and VASP agreed within 0.05 eV on a centre and 1 point on a share nine times in ten, but another choice of orbitals often changes a share by 10 to 60% of itself, and typically moves a centre by 0.1 eV, or by 0.3 for an early metal's d and 0.7 for a metal's p."}, "notes": ["Our DFT code projects the states on free atoms' orbitals, made orthogonal by Löwdin's method, and our own script averages over energy, so counts and shares are approximate.", "A shell's centre is the mean energy of the middle 80% of its filled states, over all its element's atoms, and its marks are the means around their 10% and 90% points. Its count includes its share of the bonds, so a formally empty shell has one too.", "Energies are from the valence-band top, and states are counted down to −17 eV. A shell may have gaps between its marks, so its centre is a mean and needn't be a level. Weight in a distant band can pull a mark far out, and the centre too.", "The shares of the highest filled and the lowest empty state are means over any states that are degenerate with them. Those within 0.3 eV can differ, since a flatter band nearby can outweigh that state.", "The rest of the states lies in shells that aren't named, such as most elements' outer s, or in no orbital, as between the atoms.", "These states are calculated without spin–orbit coupling, which would split Sn 5p and Tl 6p.", "The remaining notes are on the crystal's structure and ground state.", "Without spin–orbit coupling, the gap in r²SCAN+rVV10 of a halide of Tl or Pb is typically about 10% too narrow.", "With spin–orbit coupling a gap in r²SCAN+rVV10 is usually too narrow, so it needn't be nearer the real one than the gap without."], "caution": "The crystal's structure or ground state is in some doubt; see the notes after the results.", "values": {"filled_shells": {"Tl 6s": {"electrons_per_atom": 2.0, "centre_eV": -3.76, "lower_mark_eV": -5.2, "upper_mark_eV": -1.3}, "Tl 6p": {"electrons_per_atom": 0.7, "centre_eV": null, "lower_mark_eV": null, "upper_mark_eV": -1.5}, "Sn 5s": {"electrons_per_atom": 1.9, "centre_eV": -4.73, "lower_mark_eV": -7.8, "upper_mark_eV": -0.3}, "Sn 5p": {"electrons_per_atom": 1.4, "centre_eV": null, "lower_mark_eV": null, "upper_mark_eV": -2.3}, "Cl 3p": {"electrons_per_atom": 5.4, "centre_eV": -2.72, "lower_mark_eV": -4.7, "upper_mark_eV": -1.2}}, "shares_within_0.3_eV_of_the_valence_band_top_percent": {"Cl 3p": 63, "Sn 5s": 30, "Tl 6s": 4, "Tl 6p": 1, "the rest": 2}, "shares_within_0.3_eV_of_the_conduction_band_bottom_percent": {"Sn 5p": 55, "Tl 6p": 19, "Cl 3p": 11, "Sn 5s": 4, "the rest": 11}, "shares_of_the_highest_filled_state_percent": {"Cl 3p": 62, "Sn 5s": 28, "Tl 6s": 9, "the rest": 1}, "shares_of_the_lowest_empty_state_percent": {"Sn 5p": 53, "Tl 6p": 25, "Cl 3p": 7, "the rest": 15}}, "structure": {"cell": {"a": 15.226, "b": 7.513, "c": 7.584, "beta": 109.76}, "sites": [["Tl", "4i", 0.2658, 0, 0.8064], ["Sn", "2a", 0, 0, 0], ["Sn", "4h", 0, 0.2345, 0.5], ["Cl", "4i", 0.1354, 0, 0.3618], ["Cl", "4i", 0.3966, 0, 0.5507], ["Cl", "8j", 0.1087, 0.2523, 0.8795]], "relaxed_in": "r²SCAN+rVV10", "starting_structure": "a calculated one from the Alexandria database"}, "ground_state": {"method": "r²SCAN+rVV10", "program": "our DFT code", "energy_above_hull_meV_per_atom": 84, "magnetic_order": "none"}, "notes_on_the_results": {"notes": ["Part of Tl 6p lies far down, among the s bands, which pull its lower mark down to −15.1 eV, and can pull its centre too, which comes out at −5.37 eV, so neither is given as a value.", "Part of Sn 5p lies far down, among the s bands, which pull its lower mark down to −15.0 eV, and can pull its centre too, which comes out at −5.07 eV, so neither is given as a value.", "The remaining notes are on the crystal's structure and ground state.", "The crystal's relaxation moved far from the starting structure."]}, "run_times": {"this_property": ["Our DFT code, r²SCAN+rVV10 single point with density of states (13 atoms, 4×4×4 k-mesh, 648-point k-mesh for the density of states): 66 s on 16 vCPUs (Intel Xeon)."]}}